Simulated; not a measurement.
{"formula": "Mg4ReN5", "space_group": "I4", "property": "effective masses", "method": {"name": "r²SCAN without spin–orbit coupling or phonons, as the bare bands' conductivity masses, averaged over each edge's carriers at 300 K", "program": "The DFT code and BoltzTraP2 26.3.1"}, "notes": ["A carrier's mass is the harmonic mean over directions.", "The distance to the next band is the least at one k-point, among the states within 0.1 eV of the edge.", "Spin–orbit coupling on its heavy atoms can change the masses markedly.", "Coordinates of k are in the reciprocal axes of the conventional cell.", "The remaining notes are on the crystal's structure and ground state.", "The gap in r²SCAN is typically 20 to 30% too narrow, by our tests."], "caution": "Some of these results are doubtful; see the notes after them.", "structure": {"cell": {"a": 6.733, "c": 4.515}, "sites": [["Mg", "8c", 0.0996, 0.3056, 0], ["Re", "2a", 0, 0, 0.4442], ["N", "2a", 0, 0, 0.0445], ["N", "8c", 0.0902, 0.2751, 0.5151]], "relaxed_in": "r²SCAN", "starting_structure": "a calculated one from the Alexandria database"}, "values": {"electron_mass_mₑ": 3.3, "electron_masses_by_direction_mₑ": {"in the ab plane": 2.7, "along c": 5.7}, "electron_density_of_states_mass_mₑ": 4.2, "effective_density_of_conduction_states_at_300_K_per_cm3": 2.2e+20, "conduction_bottom_at": "zone-boundary point k = (1, 0, 0)", "distance_to_the_next_conduction_band_eV": 0.69, "hole_mass_mₑ": 1.9, "hole_masses_by_direction_mₑ": {"in the ab plane": 1.5, "along c": 4.2}, "hole_density_of_states_mass_mₑ": 5.0, "effective_density_of_valence_states_at_300_K_per_cm3": 2.8e+20, "valence_top_at": "near k = (0.56, 0.12, 0)", "distance_to_the_next_valence_band_eV": 0.47}, "ground_state": {"method": "r²SCAN", "program": "dft", "energy_above_hull_meV_per_atom": 52, "magnetic_order": "none"}, "notes_on_the_results": {"notes": ["The remaining notes are on the crystal's structure and ground state.", "The crystal lies 52 meV per atom above another structure of this formula, one from our own calculations in space group P-1."], "on_the_method": {"known_error": "We have no test on bands as narrow as its electrons', whose masses depend strongly on the functional, and whose real carriers often hop as small polarons, while in our tests the holes' masses of nine semiconductors were 13% off HSE06's."}}, "run_times": {"this_property": ["r²SCAN single point with band energies, 2 runs (10 atoms, 96 k-points): 7 s (bands at 1 k-point) and 12 s (bands at 75 k-points) on 4 vCPUs (Intel Xeon).", "r²SCAN single point with band energies, 4 runs (10 atoms, 96 k-points): from 12 s (bands at 253 k-points) to 15 s (bands at 320 k-points) on 16 vCPUs (Intel Xeon), summing to 53 s.", "BoltzTraP2, band interpolation and Boltzmann transport (10 atoms, 4 bands, 578 irreducible k-points): 10 s on 4 vCPUs (AMD EPYC).", "Together these used 16 vCPU-minutes."]}}